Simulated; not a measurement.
{"material": "amorphous SiO₂/largely crystalline HfO₂ with an oxide layer of 50% Ge and 50% Rb, at 3.6×10¹⁴ cations/cm²", "family": "thinner and thicker dipole layers between amorphous silica and largely crystalline hafnia", "design": {"dopant": "Rb", "codopant": "Ge", "share": 50, "cations": 4}, "added_cations_1e14_per_cm2": {"Ge": 1.81, "Rb": 1.81}, "method": "Learned potentials made this structure. NEP89 quenched the two films, and PET-MAD relaxed them, and then, with every mass set to 25 u, melted the middle of the stack at 5000 K, held it at 3200 K for 4.5 ps, cooled it to 1400 K in 9 ps and then to 100 K, and relaxed it. r²SCAN at 500 eV (PAW, Γ point, dipole correction) then relaxed it for up to 12 steps, towards 0.12 eV/Å. Atoms tagged 0 stayed where the potentials put them, and those tagged 2 moved as one body. The undoped stacks' and crystalline oxides' values were calculated beforehand in the DFT code, with the same PAW files. A threshold shift is the vacuum step of a blank, which is the same stack with a layer of HfO₂, less this stack's. The blank's layer has as many cations as this one. What HSE06 adds to the blank is taken from a blank with eight. No cell was tested for whether bonds still join the silica to the hafnia.", "check_against_measurements": "At this dose the method failed its check. With La, Al and Y, mean shifts from the blank were 0.165 V off, where predicting no shift gives 0.166, though the three came out in the measured order. From the stack with no layer, which wasn't the check's zero, they were 0.05 V off. The measured values were interpolated or scaled from other doses, and the other elements and quantities are unchecked at this one. No measured shift was compared for Ge. No measured shift was compared for Rb.", "limits": "There is no silicon channel, gate metal or fixed charge, and the layer was put at the interface by hand. The potentials have no explicit long-range electrostatics. PET-MAD's energies favour large dipoles more than r²SCAN's do, so it probably exaggerates differences between layers. The slab's free faces can set its gap. The melt's height is fixed by an assumed volume for each oxide, which the added thickness mostly repeats.", "note": "This is one small glass. Its step scatters from glass to glass by 0.6 to 1.2 V, depending on the layer, so only the mean of many is a prediction. A state's shares are as the DFT code divides it among the atoms, and another division would give other shares.", "zero_of_the_shifts": "The blank only adds HfO₂ to HfO₂, which should shift nothing, yet its vacuum step lies 0.21 ± 0.05 V from that of the stack with no layer, for an unknown cause. So the zero of these shifts is unsure by about that much, and those from the blank were mostly more negative than the measured ones.", "threshold_shift_of_all_cells_V": {"mean": -0.811, "standard_error": 0.086, "cells": 125, "mean_from_the_stack_with_no_layer": -0.596}, "r2SCAN": {"vacuum_step_hafnia_less_silica_eV": -0.07, "slab_gap_eV": 3.665, "highest_filled_state_shares": {"O": 0.95, "Si": 0.0, "Hf": 0.04, "Ge": 0.0, "Rb": 0.0}, "lowest_empty_state_shares": {"O": 0.62, "Si": 0.35, "Hf": 0.0, "Ge": 0.0, "Rb": 0.03}, "threshold_shift_V": -1.31, "largest_force_left_eV_per_angstrom": 0.079, "dopants": {"Ge": {"effective_coordination_number": 3.88, "oxygen_bond_angstrom": 1.752, "share_of_its_oxygens_on_Si": 0.38, "share_of_its_oxygens_on_Hf": 0.62}, "Rb": {"effective_coordination_number": 6.54, "oxygen_bond_angstrom": 3.059, "share_of_its_oxygens_on_Si": 0.81, "share_of_its_oxygens_on_Hf": 0.31}}, "Si_O_Si_bridges": 45, "oxygens_on_one_Si": 7, "O_O_bonds": 0}, "structure_from_the_learned_potentials": {"cell_angstrom": [10.5, 10.5, 28.0], "elements": "O O Si O O O O O O O Si O O O Si Si O O Si Si O O Si Si O O Si O Si Si O Si Si Si Si Si O Si Si O Si O Si O O O O O Si O O O O O O Si O O O O O O O Si O O Si O O O O O Hf O O Hf O O O O O Hf Hf Hf O Hf O O O O Hf O O O Hf O O Hf Hf O O O O O O O Hf O O O Hf Hf Hf O O O O O O O O Hf O O O Hf Hf Hf O Hf O Hf O O Hf O O O O Hf Hf Hf O O O O Ge O Rb Ge Rb O O", "tags": "010111010010110100001001011111000111000000000101000011110111110111111000211212212211112222212211112211211212211121122121221121121222211211221221111111111", "positions_angstrom": [[8.918, 8.432, 8.364], [4.143, 0.926, 12.188], [9.775, 1.052, 7.131], [8.288, 10.183, 10.186], [0.426, 9.723, 10.032], [5.99, 10.484, 10.891], [4.837, 8.443, 7.962], [8.945, 4.96, 11.221], [6.283, 1.078, 8.578], [0.777, 1.049, 6.543], [5.049, 8.084, 13.417], [5.702, 6.305, 5.534], [0.111, 1.659, 11.075], [5.0, 6.789, 9.963], [7.134, 6.383, 6.406], [3.296, 2.225, 12.618], [3.78, 4.45, 5.279], [2.109, 9.531, 5.418], [1.842, 8.138, 6.26], [5.511, 2.351, 7.933], [9.941, 6.635, 13.029], [2.535, 3.349, 7.233], [4.111, 5.93, 5.93], [7.818, 4.045, 10.434], [6.579, 3.515, 7.71], [1.252, 6.166, 15.238], [0.639, 0.878, 9.798], [5.766, 6.862, 12.511], [10.015, 6.224, 11.473], [9.412, 9.022, 9.847], [4.159, 5.885, 7.554], [8.142, 3.76, 7.432], [2.794, 3.078, 8.802], [10.013, 2.615, 14.959], [2.22, 4.619, 11.21], [0.61, 2.351, 12.435], [8.94, 2.442, 6.831], [2.239, 0.499, 6.116], [9.228, 8.556, 6.774], [8.087, 7.658, 6.004], [5.133, 6.892, 8.397], [8.111, 5.044, 6.407], [3.501, 2.99, 5.968], [4.367, 2.756, 9.001], [4.866, 2.257, 6.458], [1.876, 1.547, 13.034], [2.849, 6.98, 5.611], [6.367, 4.762, 10.838], [3.508, 9.333, 8.292], [3.264, 0.193, 7.398], [6.653, 6.576, 7.948], [2.259, 8.384, 7.829], [9.462, 7.629, 10.716], [3.627, 5.481, 11.632], [3.108, 3.123, 11.307], [4.45, 10.134, 11.27], [0.204, 7.961, 6.316], [2.185, 4.377, 9.524], [7.538, 2.372, 10.549], [1.041, 5.959, 10.979], [4.207, 8.838, 12.214], [4.747, 1.765, 15.688], [8.663, 4.085, 8.943], [7.079, 0.828, 10.048], [3.619, 9.821, 9.856], [1.008, 3.918, 12.231], [5.18, 5.888, 11.318], [1.923, 1.686, 9.208], [10.218, 4.86, 17.153], [9.102, 10.183, 6.522], [2.8, 1.732, 5.186], [9.939, 0.973, 8.751], [10.292, 7.966, 22.388], [5.369, 4.786, 15.501], [10.493, 1.871, 18.216], [6.791, 2.718, 22.39], [1.583, 4.79, 19.01], [1.544, 4.012, 22.762], [3.292, 1.243, 21.0], [5.134, 7.871, 19.219], [10.29, 9.218, 20.804], [3.292, 2.717, 22.388], [5.194, 10.334, 15.912], [10.186, 9.067, 18.663], [3.759, 3.256, 13.779], [6.64, 4.236, 18.663], [8.542, 1.573, 22.814], [3.292, 6.494, 21.002], [6.793, 6.493, 21.002], [8.54, 9.262, 22.762], [8.542, 5.381, 21.289], [8.535, 10.4, 19.195], [10.293, 6.496, 20.998], [1.541, 1.571, 22.812], [1.529, 0.874, 17.17], [4.922, 5.156, 19.235], [10.171, 10.187, 17.005], [10.13, 3.718, 18.76], [3.292, 7.967, 22.389], [5.041, 1.571, 22.814], [1.583, 9.904, 18.952], [8.999, 6.823, 15.494], [10.291, 1.244, 21.002], [4.984, 10.404, 19.127], [8.342, 8.049, 18.372], [5.042, 6.821, 22.814], [8.777, 6.378, 17.403], [6.791, 9.217, 20.805], [10.291, 3.968, 20.808], [8.192, 2.857, 18.433], [6.587, 9.119, 18.67], [8.599, 1.138, 17.484], [6.793, 7.966, 22.389], [3.209, 7.117, 17.45], [9.8, 4.189, 14.637], [5.038, 4.012, 22.763], [8.538, 4.013, 22.764], [6.874, 0.113, 17.041], [6.792, 1.244, 21.002], [8.744, 1.979, 15.712], [8.544, 6.821, 22.814], [5.042, 0.131, 21.289], [9.905, 2.001, 13.444], [3.158, 4.304, 16.727], [3.291, 3.967, 20.804], [3.542, 3.615, 18.683], [4.936, 6.564, 16.445], [1.54, 0.132, 21.287], [5.321, 2.899, 18.15], [5.041, 5.382, 21.29], [5.041, 9.261, 22.762], [8.54, 0.132, 21.289], [6.791, 3.966, 20.806], [5.576, 8.493, 16.867], [3.593, 8.976, 18.63], [1.54, 9.262, 22.76], [0.304, 7.302, 17.923], [8.619, 5.21, 19.198], [3.292, 9.216, 20.805], [10.292, 2.717, 22.39], [1.608, 5.895, 17.154], [1.541, 5.382, 21.29], [1.54, 6.821, 22.814], [4.39, 7.309, 14.684], [6.814, 5.832, 17.338], [3.299, 10.097, 16.808], [10.169, 5.878, 14.585], [5.782, 9.375, 14.181], [8.855, 9.494, 13.898], [4.306, 3.443, 15.434], [0.374, 5.801, 8.268], [0.893, 2.107, 15.683], [2.586, 1.972, 18.344]]}, "structure_after_r2SCAN": {"cell_angstrom": [10.5, 10.5, 28.0], "elements": "O O Si O O O O O O O Si O O O Si Si O O Si Si O O Si Si O O Si O Si Si O Si Si Si Si Si O Si Si O Si O Si O O O O O Si O O O O O O Si O O O O O O O Si O O Si O O O O O Hf O O Hf O O O O O Hf Hf Hf O Hf O O O O Hf O O O Hf O O Hf Hf O O O O O O O Hf O O O Hf Hf Hf O O O O O O O O Hf O O O Hf Hf Hf O Hf O Hf O O Hf O O O O Hf Hf Hf O O O O Ge O Rb Ge Rb O O", "tags": "010111010010110100001001011111000111000000000101000011110111110111111000211212212211112222212211112211211212211121122121221121121222211211221221111111111", "positions_angstrom": [[8.918, 8.432, 8.364], [4.117, 0.844, 12.18], [9.775, 1.052, 7.131], [8.28, 10.161, 10.175], [0.426, 9.707, 10.009], [5.973, 10.433, 10.875], [4.837, 8.443, 7.962], [8.904, 4.926, 11.225], [6.283, 1.078, 8.578], [0.777, 1.049, 6.543], [4.951, 7.94, 13.417], [5.702, 6.305, 5.534], [0.104, 1.655, 11.043], [4.975, 6.749, 9.959], [7.134, 6.383, 6.406], [3.251, 2.129, 12.605], [3.78, 4.45, 5.279], [2.109, 9.531, 5.418], [1.842, 8.138, 6.26], [5.511, 2.351, 7.933], [9.846, 6.526, 13.066], [2.535, 3.349, 7.233], [4.111, 5.93, 5.93], [7.798, 4.01, 10.424], [6.579, 3.515, 7.71], [1.064, 5.916, 15.246], [0.647, 0.865, 9.784], [5.726, 6.764, 12.507], [9.972, 6.179, 11.5], [9.411, 9.002, 9.858], [4.159, 5.885, 7.554], [8.142, 3.76, 7.432], [2.794, 3.078, 8.802], [9.857, 2.396, 14.944], [2.177, 4.545, 11.242], [0.567, 2.262, 12.452], [8.94, 2.442, 6.831], [2.239, 0.499, 6.116], [9.228, 8.556, 6.774], [8.087, 7.658, 6.004], [5.133, 6.892, 8.397], [8.111, 5.044, 6.407], [3.501, 2.99, 5.968], [4.367, 2.756, 9.001], [4.866, 2.257, 6.458], [1.837, 1.437, 13.01], [2.849, 6.98, 5.611], [6.336, 4.71, 10.799], [3.508, 9.333, 8.292], [3.264, 0.193, 7.398], [6.653, 6.576, 7.948], [2.259, 8.384, 7.829], [9.471, 7.605, 10.732], [3.598, 5.401, 11.623], [3.053, 3.04, 11.301], [4.44, 10.056, 11.27], [0.204, 7.961, 6.316], [2.162, 4.353, 9.543], [7.524, 2.341, 10.542], [1.0, 5.885, 11.034], [4.178, 8.74, 12.185], [4.516, 1.544, 15.651], [8.663, 4.085, 8.943], [7.064, 0.797, 10.049], [3.598, 9.79, 9.856], [0.98, 3.837, 12.286], [5.144, 5.816, 11.295], [1.927, 1.67, 9.182], [10.023, 4.589, 17.134], [9.102, 10.183, 6.522], [2.8, 1.732, 5.186], [9.939, 0.973, 8.751], [10.077, 7.642, 22.377], [5.217, 4.568, 15.56], [10.285, 1.598, 18.213], [6.577, 2.394, 22.379], [1.376, 4.519, 19.002], [1.33, 3.687, 22.751], [3.077, 0.919, 20.99], [4.933, 7.581, 19.15], [10.075, 8.893, 20.793], [3.077, 2.393, 22.377], [4.991, 10.125, 15.931], [9.974, 8.804, 18.649], [3.694, 3.155, 13.766], [6.429, 3.973, 18.643], [8.327, 1.248, 22.803], [3.077, 6.17, 20.991], [6.578, 6.169, 20.991], [8.325, 8.937, 22.751], [8.327, 5.056, 21.278], [8.329, 10.134, 19.171], [10.078, 6.171, 20.987], [1.326, 1.246, 22.801], [1.332, 0.606, 17.172], [4.712, 4.873, 19.228], [9.976, 9.917, 16.983], [9.928, 3.448, 18.744], [3.077, 7.643, 22.378], [4.827, 1.247, 22.803], [1.368, 9.65, 18.954], [8.784, 6.549, 15.492], [10.076, 0.92, 20.991], [4.776, 10.117, 19.109], [8.146, 7.793, 18.345], [4.828, 6.497, 22.803], [8.574, 6.108, 17.41], [6.576, 8.892, 20.795], [10.076, 3.644, 20.797], [7.987, 2.601, 18.384], [6.39, 8.852, 18.649], [8.409, 0.883, 17.456], [6.578, 7.642, 22.378], [2.996, 6.885, 17.415], [9.599, 3.97, 14.603], [4.823, 3.687, 22.752], [8.324, 3.689, 22.753], [6.671, -0.103, 17.037], [6.577, 0.92, 20.991], [8.592, 1.712, 15.664], [8.329, 6.496, 22.803], [4.827, -0.194, 21.278], [9.847, 1.83, 13.408], [2.952, 4.067, 16.716], [3.077, 3.643, 20.793], [3.331, 3.35, 18.669], [4.75, 6.363, 16.451], [1.326, -0.193, 21.276], [5.104, 2.666, 18.075], [4.827, 5.057, 21.279], [4.826, 8.937, 22.751], [8.326, -0.192, 21.278], [6.577, 3.642, 20.795], [5.399, 8.273, 16.836], [3.378, 8.704, 18.625], [1.325, 8.937, 22.749], [0.096, 7.037, 17.92], [8.416, 4.93, 19.183], [3.077, 8.891, 20.794], [10.077, 2.393, 22.379], [1.403, 5.641, 17.164], [1.326, 5.057, 21.279], [1.326, 6.496, 22.803], [4.268, 7.123, 14.645], [6.612, 5.611, 17.368], [3.093, 9.853, 16.809], [9.986, 5.655, 14.582], [5.667, 9.21, 14.209], [8.708, 9.26, 14.099], [4.135, 3.243, 15.46], [0.398, 5.831, 8.316], [0.726, 1.886, 15.69], [2.376, 1.713, 18.34]]}, "run_times": ["melt and quench of 2 cells with the learned potential PET-MAD, 64 runs (153 atoms): 1,929 to 5,661 s each on 4 vCPUs (AMD EPYC, Intel Xeon).", "r²SCAN relaxation, 128 runs (153 atoms): 96 to 841 s each on 16 vCPUs (AMD EPYC, Intel Xeon).", "HSE06 single point, 4 runs (153 atoms): 446 to 728 s each on 16 vCPUs (AMD EPYC, Intel Xeon)."]}